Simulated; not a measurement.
{"formula": "Hf3RuAl3Ge2", "space_group": "P-62m", "property": "electric field gradients and quadrupole couplings", "method": {"name": "r²SCAN", "program": "dft", "known_error": "In our tests on 74 crystals, none a known magnet or with a U, 83 quadrupole couplings lay typically 10% from the measured ones, but small ones can be far off, and in four salts with nearly degenerate d orbitals Fe's Mössbauer splittings were mostly 1.6 to 3 times too large."}, "notes": ["The gradients are for atoms at rest. Vzz is the tensor's principal value of largest size. A coupling is the size of eQVzz/h, for the isotope's tabulated quadrupole moment Q (Stone, IAEA, INDC(NDS)-0833, 2021).", "Spin–orbit coupling is left out, which can move the gradients at and beside Hf. In our tests it moved some heavy elements' by next to nothing, and Bi's in Bi₂Se₃ by over half.", "The gradients are those of the magnetic state, whose order, uneven filling of the orbitals or slight distortion can give a site a gradient or an asymmetry that the structure's symmetry forbids. Where it makes a site's atoms differ, the largest is given. An NQR line leaves out the hyperfine field of that order, which would split it."], "caution": "Some of these results are doubtful; see the notes after them.", "structure": {"cell": {"a": 6.604, "c": 4.032}, "sites": [["Hf", "3f", 0.4171, 0, 0], ["Ru", "1a", 0, 0, 0], ["Al", "3g", 0.7645, 0, 0.5], ["Ge", "2d", "1/3", "2/3", 0.5]], "relaxed_in": "r²SCAN", "starting_structure": "a calculated one from the Alexandria database"}, "values": {"sites": {"Hf": {"Vzz_1e21_V_per_m2": 11.9, "asymmetry": 0.74, "isotope": "177Hf", "quadrupole_coupling_size_MHz": 969, "highest_NQR_line_MHz": 196}, "Ru": {"Vzz_1e21_V_per_m2": null}, "Al": {"Vzz_1e21_V_per_m2": -2.73, "asymmetry": 0.43, "Vzz_axis": "along c", "isotope": "27Al", "quadrupole_coupling_size_MHz": 9.68, "highest_NQR_line_MHz": 2.81}, "Ge": {"Vzz_1e21_V_per_m2": -4.78, "asymmetry": 0.0, "isotope": "73Ge", "quadrupole_coupling_size_MHz": 22.7, "highest_NQR_line_MHz": 3.78}}}, "ground_state": {"method": "r²SCAN", "program": "dft", "energy_above_hull_meV_per_atom": 74, "magnetic_order": "ferromagnetic", "kind_of_order_is_decided_in_this_method": false}, "notes_on_the_results": {"notes": ["In 10²¹ V/m², Vzz comes out as +0.25 (asymmetry 0.00) at Ru. That isn't given as a value, since it changes much with the k-points.", "By Löwdin's projections, Al's p orbital along the axis of Vzz holds 0.91 electrons, and the two across it 0.69 each on average. These counts move charge from anions to cations, so they compare only between sites with like neighbours, and to about 0.03 electron. In our tests such counts followed large changes of a gradient, but not always those of about 10%.", "At Hf and Ge, a coarser mesh of k-points may change the gradient by up to a quarter, or by 0.04 × 10²¹ V/m² where it is small.", "The remaining notes are on the crystal's structure and ground state.", "The magnetic order is undecided, since the lowest states are too close to rank with confidence. DFT often gives a metal weak moments that the real one lacks, so this one's may not be real."]}, "run_times": {"this_property": ["r²SCAN single point with electric field gradients, 2 runs (9 atoms, spin-polarised): 1.7 min (1,600 k-points) and 2.2 min (2,940 k-points) on 16 vCPUs (Intel Xeon).", "r²SCAN single point (9 atoms, 768 k-points, spin-polarised): 3.0 min on 4 vCPUs (Intel Xeon).", "Together these used 75 vCPU-minutes."]}}